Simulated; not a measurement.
{"formula": "NaLaCdTe3", "space_group": "Cmcm", "property": "orbital make-up of the electronic states", "method": {"name": "r²SCAN+rVV10, with Löwdin's projections of the states", "program": "our DFT code", "known_error": "In our tests on 61 crystals, our DFT code and VASP agreed within 0.05 eV on a centre and 1 point on a share nine times in ten, but another choice of orbitals often changes a share by 10 to 60% of itself, and typically moves a centre by 0.1 eV, or by 0.3 for an early metal's d and 0.7 for a metal's p."}, "notes": ["Our DFT code projects the states on free atoms' orbitals, made orthogonal by Löwdin's method, and our own script averages over energy, so counts and shares are approximate.", "A shell's centre is the mean energy of the middle 80% of its filled states, over all its element's atoms, and its marks are the means around their 10% and 90% points. Its count includes its share of the bonds, so a formally empty shell has one too.", "In our tests against measurement (in arXiv:1505.05245 and arXiv:2007.11150), r²SCAN put the d states of Zn and Cd 1.6 to 3.2 eV too high.", "Energies are from the valence-band top, and states are counted down to −12 eV, or −17 for La 5d, Cd 4d, Te 5s and Te 5p. A shell may have gaps between its marks, so its centre is a mean and needn't be a level. Weight in a distant band can pull a mark far out, and the centre too.", "The shares of the highest filled and the lowest empty state are means over any states that are degenerate with them. Those within 0.3 eV can differ, since a flatter band nearby can outweigh that state.", "The rest of the states lies in shells that aren't named, such as most elements' outer s, or in no orbital, as between the atoms. Most metals' empty p shells aren't projected on, so their neighbours' counts and shares take in part of that weight.", "The d shell of La is wide enough to take in part of the neighbours' states, so its weight in the filled states can be too high.", "The f shell of La is empty in the free atom, so its count is mixed in from other states, and its weight in the filled states depends much on the projection.", "r²SCAN puts the empty f levels of La too low, so their share of the lowest empty states can be too high.", "These states are calculated without spin–orbit coupling, which would split Te 5p.", "The remaining notes are on the crystal's structure and ground state.", "The gap in r²SCAN+rVV10 is typically 20 to 30% too narrow, by our tests.", "With spin–orbit coupling a gap in r²SCAN+rVV10 is usually too narrow, so it needn't be nearer the real one than the gap without."], "values": {"filled_shells": {"La 5d": {"electrons_per_atom": 1.9, "centre_eV": null, "lower_mark_eV": null, "upper_mark_eV": -0.9}, "La 4f": {"electrons_per_atom": 0.2, "centre_eV": -0.86, "lower_mark_eV": -3.2, "upper_mark_eV": -0.2}, "Cd 4d": {"electrons_per_atom": 10.0, "centre_eV": -8.38, "lower_mark_eV": -8.9, "upper_mark_eV": -8.2}, "Te 5s": {"electrons_per_atom": 1.8, "centre_eV": -10.21, "lower_mark_eV": -10.8, "upper_mark_eV": -7.7}, "Te 5p": {"electrons_per_atom": 4.8, "centre_eV": -1.59, "lower_mark_eV": -3.3, "upper_mark_eV": -0.5}}, "shares_within_0.3_eV_of_the_valence_band_top_percent": {"Te 5p": 89, "La 4f": 5, "La 5d": 2, "Cd 4d": 1, "the rest": 2}, "shares_within_0.3_eV_of_the_conduction_band_bottom_percent": {"La 5d": 68, "Te 5p": 11, "La 4f": 5, "Te 5s": 1, "the rest": 14}, "shares_of_the_highest_filled_state_percent": {"Te 5p": 89, "La 4f": 7, "Cd 4d": 1, "the rest": 3}, "shares_of_the_lowest_empty_state_percent": {"La 5d": 78, "Te 5p": 9, "Te 5s": 1, "the rest": 12}}, "structure": {"cell": {"a": 4.524, "b": 14.689, "c": 12.138}, "sites": [["Na", "4c", 0, 0.2342, 0.25], ["La", "4a", 0, 0, 0], ["Cd", "4c", 0, 0.5267, 0.25], ["Te", "4c", 0, 0.9071, 0.25], ["Te", "8f", 0, 0.3554, 0.5689]], "relaxed_in": "r²SCAN+rVV10", "starting_structure": "a calculated one from the Open Quantum Materials Database"}, "ground_state": {"method": "r²SCAN+rVV10", "program": "our DFT code", "energy_above_hull_meV_per_atom": 56, "magnetic_order": "none"}, "notes_on_the_results": {"notes": ["Part of La 5d lies far down, among the s bands, which pull its lower mark down to −8.7 eV, and can pull its centre too, which comes out at −2.37 eV, so neither is given as a value."]}, "run_times": {"this_property": ["Our DFT code, r²SCAN+rVV10 single point with density of states (12 atoms, 108 k-points, 845-point k-mesh for the density of states): 2.0 min on 16 vCPUs (Intel Xeon)."]}}